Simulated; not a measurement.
{"formula": "Cu2Au6Al", "space_group": "P4_2/mnm", "property": "relaxed structure and formation energy", "method": {"name": "r²SCAN", "program": "dft", "known_error": "On alloys and other crystals with few anions or none in our tests, it missed measured formation enthalpies by 0.05 eV per atom and volumes by 1.5% on average. Its competing phases and elements may have used any of our builds. Put on one zero, their energies agreed within 0.13 meV per atom in nine of ten, but about one magnetic run in fifty ended in another state."}, "notes": ["A learned potential took the relaxation's first steps, and DFT finished it. No distortion of lower symmetry was looked for, except any that an order of spins or orbitals brings, so the crystal may be unstable against one.", "The values with spin–orbit coupling rest on a further run, with no atom moved. All the others leave it out.", "The hull is built from a list of measured and predicted phases of these elements, in the same method. Most of those were relaxed by a learned potential and then loosely by DFT, which in a few left the potential's cell as it was.", "In our tests the cohesive energies of 22 transition metals missed by 0.4 eV per atom on average, and a compound carries its elements' errors in proportion.", "The states at the Fermi level are averaged over about 0.1 eV.", "A label such as Au1 counts that element's sites, in the structure's order.", "The formation energy is relative to fcc Cu, fcc Au and fcc Al."], "structure": {"cell": {"a": 8.229, "c": 4.208}, "sites": [["Cu", "4f", 0.3074, 0.3074, 0], ["Au", "4g", 0.3672, 0.6328, 0], ["Au", "8i", 0.0201, 0.6786, 0], ["Al", "2a", 0, 0, 0]], "relaxed_in": "r²SCAN", "before_relaxation": {"source": "a calculated one from the Alexandria database", "space_group": "P4_2/mnm", "cell": {"a": 8.318, "c": 4.267}, "sites": [["Cu", "4f", 0.3061, 0.3061, 0], ["Au", "4g", 0.3668, 0.6332, 0], ["Au", "8i", 0.021, 0.6793, 0], ["Al", "2a", 0, 0, 0]]}}, "values": {"formation_energy_eV_per_atom": -0.15, "energy_above_hull_meV_per_atom": 0, "cohesive_energy_eV_per_atom": 3.7, "band_gap_eV": 0.0, "states_at_fermi_level_per_eV_per_atom": 0.29, "unenhanced_sommerfeld_coefficient_mJ_per_K2_per_mol_of_atoms": 0.68, "density_g_per_cm3": 15.57, "volume_Å3_per_atom": 15.83, "magnetic_order": "none", "formation_energy_with_spin_orbit_eV_per_atom": -0.16, "band_gap_with_spin_orbit_eV": 0.0, "states_at_fermi_level_with_spin_orbit_per_eV_per_atom": 0.29, "dimensions_of_bonding": 3, "is_polar": false, "nearest_neighbours_Å": {"Au–Al": 2.61, "Cu–Au": 2.7}, "neighbours": {"Cu": "10 Au at 2.70 to 2.92 Å and 2 Al at 3.07 Å [cuboctahedron]", "Au1": "2 Al at 2.61 Å, 4 Cu (2 at 2.72 and 2 at 2.92 Å) and 7 Au (2 at 2.88, 4 at 2.90 and 1 at 3.09 Å)", "Au2": "1 Al at 2.65 Å, 3 Cu (1 at 2.70 and 2 at 2.75 Å) and 8 Au at 2.88 to 2.97 Å [cuboctahedron]", "Al": "8 Au (4 at 2.61 and 4 at 2.65 Å) and 4 Cu at 3.07 Å [distorted cuboctahedron]"}, "lowest_mixture_of_other_formulas": [{"formula": "CuAu6Al", "space_group": "I4/mmm", "share_of_atoms": 0.593, "formation_energy_eV_per_atom": -0.153, "structure_is_by_analogy": true}, {"formula": "CuAu", "space_group": "P4/mmm", "share_of_atoms": 0.222, "formation_energy_eV_per_atom": -0.055, "structure_is_from": "the Materials Project"}, {"formula": "CuAu3Al", "space_group": "Cmcm", "share_of_atoms": 0.185, "formation_energy_eV_per_atom": -0.223, "structure_is_from": "Alexandria"}], "energy_above_that_mixture_meV_per_atom": -6}, "notes_on_the_results": {"notes": ["Another structure of this formula, one built by analogy with a form of Pd₆Cu₂Al, in space group Fmmm, is level with the crystal, and has nearly the same volume.", "The relaxed crystal is itself among the listed phases, one from Alexandria.", "No lower state came from starting with parallel spins."]}, "run_times": {"relaxation_and_ground_state": ["The learned potential PET-MAD, first guess at the structure, which DFT may not use (18 atoms): 20 s on 4 vCPUs (AMD EPYC).", "r²SCAN single point, 5 runs (18 atoms): from 12 s (108 k-points, light settings) to 53 s (300 k-points) on 4 vCPUs (Intel Xeon), summing to 2.7 min.", "r²SCAN relaxation, 2 runs (18 atoms, 5 steps): 19 s (160 k-points) and 24 s (300 k-points) on 16 vCPUs (Intel Xeon).", "r²SCAN single point with band energies (18 atoms, 160 k-points, bands at 103 k-points): 25 s on 16 vCPUs (Intel Xeon).", "r²SCAN single point with density of states (18 atoms, 64 k-points, 512-point k-mesh for the density of states): 11 s on 16 vCPUs (Intel Xeon).", "r²SCAN+SOC single point with density of states (18 atoms, 64 k-points, 512-point k-mesh for the density of states): 70 s on 16 vCPUs (Intel Xeon).", "Together these used 52 vCPU-minutes."]}}